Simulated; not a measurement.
{"formula": "Rh3Si4", "space_group": "Pnma", "property": "optical response and colour of a metal", "method": {"name": "r²SCAN", "program": "dft", "known_error": "In our tests on 21 metals, its reflectance near 633 nm missed the measured one by 4 percentage points in the median, but by 19 to 28 in copper, TiN and AuAl₂, and in an earlier test by 38 in VN."}, "notes": ["The spectrum is that of independent particles, without local fields or spin–orbit coupling. The free electrons' damping isn't calculated, but taken as 0.1 eV. The transitions between bands are smeared by 0.1 eV, and their lifetimes, which would smooth peaks and dips, are left out.", "A reflectance is a flat surface's at normal incidence, and the colour is that of its mirror reflection in daylight. They and ε are means over polarisations. The film is free-standing and has that mean ε, and the sunlight is AM1.5G. The sphere is far smaller than the wavelength, and a value for a range is a mean over photon energy.", "The lowest plasmon is taken as the first energy at which ε₁ rises through zero with an ε₂ under 2, or under 5 if that zero is sharp. The strongest peak of energy loss can lie far higher. Over 8 eV ε₁ often grazes zero, so the plasmon can be many eV wide, and another zero could have counted. Its energy hasn't been tested against measurement."], "structure": {"cell": {"a": 18.81, "b": 3.622, "c": 5.828}, "sites": [["Rh", "4c", 0.0322, 0.25, 0.1884], ["Rh", "4c", 0.1763, 0.25, 0.0051], ["Rh", "4c", 0.3256, 0.25, 0.1147], ["Si", "4c", 0.1431, 0.25, 0.3881], ["Si", "4c", 0.2683, 0.25, 0.7231], ["Si", "4c", 0.4098, 0.25, 0.4296], ["Si", "4c", 0.4507, 0.25, 0.9806]], "relaxed_in": "r²SCAN", "starting_structure": "a calculated one from the Materials Project"}, "values": {"unscreened_plasma_energy_of_free_electrons_eV": 3.25, "least_unscreened_plasma_energy_over_polarisations_eV": 1.95, "polarisation_of_plasmon_and_onset": "along b", "lowest_plasmon_eV": 20.99, "interband_onset_eV": null, "reflectance_percent": {"450 nm": 46, "550 nm": 45, "633 nm": 47, "650 nm": 47}, "permittivity_at_633_nm": {"ε1": 14, "ε2": 18}, "interband_ε2": {"0.5 eV": 8.5, "0.75 eV": 7.2, "1 eV": 7.4, "1.25 eV": 8.9, "1.5 eV": 10, "2 eV": 18, "3 eV": 16, "5 eV": 11}, "colour_CIELAB": {"L*": 73, "a*": 1, "b*": 0, "C*": 1}, "sunlight_absorbed_by_an_opaque_piece_percent": 55, "daylight_through_a_10_nm_film_percent": 25, "width_of_hyperbolic_range_eV": 0.04, "absorption_of_a_small_sphere_in_water_um2_per_um3": {"400 to 700 nm": 9.2, "700 to 1350 nm": 3.7}, "mean_interband_ε2_from_800_to_2500_nm": 8.2}, "ground_state": {"method": "r²SCAN", "program": "dft", "energy_above_hull_meV_per_atom": 0, "magnetic_order": "none"}, "notes_on_the_results": {"notes": ["The free electrons' plasma energy is 3.25 eV (2.0 along a, 4.4 along b and 2.9 along c). The plasmon is given for light polarised along b, where the crystal conducts best. That polarisation's ε₁ first rises through zero at 0.95 eV, but with an ε₂ of 9.4 that is too damped to count as a plasmon. The lowest zero that is sharp, or has little loss, is the plasmon at 20.99 eV.", "Up to 8 eV, the mean ε₂ of the transitions between bands has a local peak of 18 at 2.0 eV. For light polarised along b, the ε₂ of the transitions between bands is already over 1 at 0.3 eV, the lowest energy that is looked at, so no onset is given. A clear window, in which it stays under 1 just above the plasmon, is looked for only where the plasmon lies under 5 eV.", "At 633 nm, depending on the polarisation, it reflects 52% along a, 44% along b and 46% along c, a contrast of 8 points.", "Between 0.5 and 5 eV, a small sphere of it in water absorbs with its most prominent peak at 0.89 eV, where its cross-section for each volume is 4.9 μm² per μm³ and ε is −3.1 + 9.4i for the polarisation that absorbs most. By 5 eV that cross-section has risen further, to 39. The sphere's plasmon needs ε₁ near −3.5 and a small ε₂.", "From 0.42 eV to 0.94 eV, ε₁ is negative for one polarisation and positive for another, and that is the widest of several such stretches. But to count as hyperbolic it has to be larger in size than ε₂ in both, and no such range is 0.05 eV wide. Within that stretch it comes nearest at 0.76 eV, where ε is 11 + 11i along a, −13 + 11i along b and 7.9 + 7.0i along c."]}, "run_times": {"this_property": ["r²SCAN single point with independent-particle optics (28 atoms, 168 k-points, 182 empty bands): 71 min on 16 vCPUs (AMD EPYC)."]}}